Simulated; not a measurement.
{"formula": "Pd6Si", "space_group": "Cmcm", "property": "orbital make-up of the electronic states", "method": {"name": "r²SCAN, with Löwdin's projections of the states", "program": "our DFT code", "known_error": "In our tests on 61 crystals, our DFT code and VASP agreed within 0.05 eV on a centre and 1 point on a share nine times in ten, but another choice of orbitals often changes a share by 10 to 60% of itself, and typically moves a centre by 0.1 eV, or by 0.3 for an early metal's d and 0.7 for a metal's p."}, "notes": ["Our DFT code projects the states on free atoms' orbitals, made orthogonal by Löwdin's method, and our own script averages over energy, so counts and shares are approximate.", "A shell's centre is the mean energy of the middle 80% of its filled states, over all its element's atoms, and its marks are the means around their 10% and 90% points. Its count includes its share of the bonds, so a formally empty shell has one too.", "Energies are from the Fermi level, and states are counted down to −12 eV, or −17 for Si 3p. A shell may have gaps between its marks, so its centre is a mean and needn't be a level. Weight in a distant band can pull a mark far out, and the centre too.", "Densities of states are of both spins, and are converged to about 5%, except beside narrow peaks and in dips. Those at the Fermi level are averaged over about 0.1 eV, so beside a steep edge they take in its tail.", "The rest of the states lies in shells that aren't named, such as most elements' outer s, or in no orbital, as between the atoms. Most metals' empty p shells aren't projected on, so their neighbours' counts and shares take in part of that weight."], "structure": {"cell": {"a": 7.686, "b": 6.396, "c": 8.407}, "sites": [["Pd", "8e", 0.1813, 0, 0], ["Pd", "8f", 0, 0.3422, 0.0953], ["Pd", "8g", 0.175, 0.7065, 0.25], ["Si", "4c", 0, 0.0201, 0.25]], "relaxed_in": "r²SCAN", "starting_structure": "a calculated one from the Alexandria database"}, "values": {"filled_shells": {"Pd 4d": {"electrons_per_atom": 9.3, "centre_eV": -2.66, "lower_mark_eV": -4.8, "upper_mark_eV": -0.7}, "Si 3p": {"electrons_per_atom": 2.5, "centre_eV": -4.82, "lower_mark_eV": -6.1, "upper_mark_eV": -1.8}}, "states_at_the_fermi_level_per_eV_per_atom": 0.45, "mean_states_per_eV_per_atom_in_ranges_from_the_fermi_level": {"−1.5 to 0 eV": 1.46, "−0.3 to 0 eV": 0.68, "0 to 0.3 eV": 0.4, "0 to 1.5 eV": 0.37}, "shares_at_the_fermi_level_percent": {"Pd 4d": 75, "Si 3p": 6, "the rest": 19}, "states_at_the_fermi_level_per_eV_per_atom_of_its_element": {"Pd 4d": 0.39, "Si 3p": 0.19}}, "ground_state": {"method": "r²SCAN", "program": "our DFT code", "energy_above_hull_meV_per_atom": 44, "magnetic_order": "none"}, "notes_on_the_results": {"notes": ["Within 1.5 eV of the Fermi level the density of states, per eV and atom and averaged over about 0.1 eV, is highest (2.01) at −0.45 eV. Within 1.5 eV of the Fermi level it is lowest (0.26) at the upper end of that range."]}, "run_times": {"this_property": ["Our DFT code, r²SCAN single point with density of states (14 atoms, 245 k-points, 1,568-point k-mesh for the density of states): 47 s on 16 vCPUs (AMD EPYC)."]}}